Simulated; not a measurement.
{"formula": "Bi4Cu4S9", "space_group": "Pnma", "property": "point defect", "of": {"defect": "S vacancy", "site": ["S", "4c", 0.1899, 0.25, 0.2473]}, "method": {"name": "HSE06 supercell at one k-point, with the atoms held where r²SCAN left them after a search in PBEsol, and corrected for its size", "program": "VASP 6.6.1, with our DFT code for the band gap and the permittivities, and pydefect 0.10.1 for the correction", "known_error": "Seven anion vacancies' levels were 0.5 eV from measured ones on average."}, "notes": ["The remaining notes are on the crystal's structure and ground state.", "The ground state's band edges weren't searched for again with spin–orbit coupling, so its gap with that may be too wide. The ground state's two gaps alone don't show whether spin–orbit coupling has inverted the bands.", "r²SCAN puts Cu's and Ag's filled d levels too high, so such a compound's gap is typically 0.6 to 1.1 eV too narrow, and can close.", "With spin–orbit coupling a gap in r²SCAN is usually too narrow, unless the bands are inverted, so it needn't be nearer the real one than the gap without."], "caution": "Some of these results are doubtful; see the notes after them.", "structure": {"cell": {"a": 31.896, "b": 3.924, "c": 11.616}, "sites": [["Bi", "4c", 0.0275, 0.25, 0.1302], ["Bi", "4c", 0.2205, 0.25, 0.8524], ["Bi", "4c", 0.3918, 0.25, 0.2644], ["Bi", "4c", 0.4097, 0.25, 0.896], ["Cu", "4c", 0.0153, 0.25, 0.5816], ["Cu", "4c", 0.1362, 0.25, 0.1122], ["Cu", "4c", 0.1947, 0.25, 0.5657], ["Cu", "4c", 0.3053, 0.25, 0.6575], ["S", "4c", 0.0203, 0.25, 0.3691], ["S", "4c", 0.0303, 0.25, 0.8842], ["S", "4c", 0.0857, 0.25, 0.6089], ["S", "4c", 0.1435, 0.25, 0.9195], ["S", "4c", 0.154, 0.25, 0.4027], ["S", "4c", 0.1899, 0.25, 0.2473], ["S", "4c", 0.2628, 0.25, 0.5068], ["S", "4c", 0.3165, 0.25, 0.1733], ["S", "4c", 0.4023, 0.25, 0.6683]], "relaxed_in": "r²SCAN", "starting_structure": "a measured one from the Crystallography Open Database"}, "values": {"host_band_gap_eV": 1.55, "stable_charges": [0, -2], "further_charges_may_be_stable": true, "transition_levels": [{"charges": "0/-2", "above_valence_band_eV": 1.03, "below_conduction_band_eV": 0.51}]}, "ground_state": {"method": "r²SCAN", "program": "our DFT code", "energy_above_hull_meV_per_atom": 17, "magnetic_order": "none"}, "notes_on_the_results": {"notes": ["Charges from +2 to −2 were calculated, in a supercell of 204 atoms whose images lie 11.6 Å apart. There, at one mean-value k-point, away from Γ, VASP relaxed 14 defect structures with PBEsol, and then, with r²SCAN, the best at each charge that the defect held. A relaxation stops, often at its first step in the second functional, once it is predicted to gain under 4 meV more in the first or 8 meV in the second, and that gain is counted. One that runs out of steps may have up to 50 meV left. The size correction (after Kumagai and Oba) uses a static permittivity of 22 to 103 by axis. Of three sites it is on the one that is lowest at a charge of 0, by 0.30 and 0.72 eV in PBEsol. Its other charges were started only there, and on another site its levels may differ. Of the nine sites that S has, only three were calculated.", "VASP then ran HSE06 on three of the defect's structures and on the perfect cell, with the atoms held. Those are the states that were stable in r²SCAN or might become so, and the hybrid hasn't tested any other charge. The valence-band top is the perfect cell's highest level, moved by r²SCAN's step from its k-point to the true top, and the gap of 1.5 eV is HSE06's by our DFT code. These values leave out spin–orbit coupling, which narrows the ground state's gap by 0.48 eV.", "As the Fermi level rises through the gap, the defect's charge seems to go from 0 to −2. (0/−2) lies 1.03 eV above the valence-band top and 0.51 eV below the conduction-band bottom. It takes more than one electron at once (negative U), and there the charge −1 lies 0.10 eV higher. No positive state was found to be stable in the gap.", "Counting from the valence-band top, the study from r²SCAN's energies, in the same gap, has (0/−2) at 1.08 eV.", "At a charge of 0, one S atom nearby moves 1.6 Å, to lie between two empty sites, and then has 3 Cu at 2.25 to 2.36 Å and 1 Bi at 2.72 Å. At a charge of −2, one S atom nearby moves 1.9 Å, into the empty site (so that the vacancy is then on that atom's site), and then has 3 Cu at 2.21 to 2.34 Å.", "At a charge of −2, HSE06 leaves a force of 0.9 eV/Å, net of any in the perfect cell, on an atom, so that state might gain up to some tenths of an eV by relaxing.", "At a charge of −2 the vacancy has moved from the site that is named to a neighbouring one, which may be of another kind. Only the nearest neighbours are listed, so longer bonds may be left out.", "The study in r²SCAN has these doubts, which the hybrid hasn't tested. A separate search, for the crystal's doping limits, found this defect lower, with a formation energy at the valence-band top of 5.67 eV at a charge of −4, though perhaps on another site. So a stable charge or a level may be missing or wrong here.", "The remaining notes are on the crystal's structure and ground state.", "Learned potentials relaxed some other structures of this formula and put them higher, and DFT didn't calculate them, so one may still be lower."]}, "run_times": {"this_property": ["Our DFT code, r²SCAN single point (68 atoms, 10 k-points): 23 s on 16 vCPUs (AMD EPYC).", "Our DFT code, HSE06 single point with band energies (68 atoms, 6 k-points, bands at 3 k-points): 16 min on 32 vCPUs (Intel Xeon).", "Our DFT code, r²SCAN single point with band energies (68 atoms, 16 k-points, bands at 4 k-points): 26 s on 16 vCPUs (AMD EPYC).", "Our DFT code, r²SCAN DFPT Γ-point phonons, permittivity and Born charges with their ground state (68 atoms, 20 k-points, 88-point k-mesh for the density and further k-points of its own for the field's response): 23 min on 32 vCPUs (AMD EPYC).", "pydefect, finite-size charge corrections, 14 runs: 3 to 8 s each on 4 vCPUs, summing to 60 s.", "Its runs, timed or not, include those on the perfect crystal, and the semilocal search for the defect's structures."]}}